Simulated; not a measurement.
{"formula": "EuCrO4(OH)", "space_group": "P2_1/c", "property": "electric field gradients and quadrupole couplings", "method": {"name": "r²SCAN", "program": "dft", "known_error": "In our tests on 74 crystals, none a known magnet or with a U, 83 quadrupole couplings lay typically 10% from the measured ones, but small ones can be far off, and in four salts with nearly degenerate d orbitals Fe's Mössbauer splittings were mostly 1.6 to 3 times too large."}, "notes": ["The gradients are for atoms at rest. Vzz is the tensor's principal value of largest size. A coupling is the size of eQVzz/h, for the isotope's tabulated quadrupole moment Q (Stone, IAEA, INDC(NDS)-0833, 2021). A site's number counts its element's sites in the structure's order.", "Spin–orbit coupling is left out, which can move the gradients at and beside Eu. In our tests it moved some heavy elements' by next to nothing, and Bi's in Bi₂Se₃ by over half.", "The gradients are those of the magnetic state, whose order, uneven filling of the orbitals or slight distortion can give a site a gradient or an asymmetry that the structure's symmetry forbids. Where it makes a site's atoms differ, the largest is given. An NQR line leaves out the hyperfine field of that order, which would split it.", "Our tests had no ²H. Where water or a CH₃, NH₃ or NH₄ group turns, a measured coupling is an average, and can be far smaller.", "The remaining notes are on the crystal's structure and ground state.", "r²SCAN puts Eu's filled 4f levels too high, which narrows the gap of a compound of divalent Eu or closes it, and its volume can be 5% too small. It also binds trivalent Eu too weakly, by about 0.6 eV for each Eu atom beyond its usual error, in our test against measurement.", "Beside the open 4f shell of trivalent Ce, Eu or Yb, the gap in r²SCAN usually opens at the 4f levels, and was 4 to 8 times too narrow in our tests on five oxides.", "r²SCAN can choose the wrong magnetic order, or give one to a crystal that really has none."], "caution": "Some of these results are doubtful; see the notes after them.", "values": {"sites": {"Eu1": {"Vzz_1e21_V_per_m2": null}, "Eu2": {"Vzz_1e21_V_per_m2": null}, "Cr1": {"Vzz_1e21_V_per_m2": -1.73, "asymmetry": 0.68, "isotope": "53Cr", "quadrupole_coupling_size_MHz": 6.29, "highest_NQR_line_MHz": 3.38}, "Cr2": {"Vzz_1e21_V_per_m2": 1.59, "asymmetry": 0.35, "isotope": "53Cr", "quadrupole_coupling_size_MHz": 5.77, "highest_NQR_line_MHz": 2.94}, "O1": {"Vzz_1e21_V_per_m2": 11.1, "asymmetry": 0.03, "Vzz_axis": "towards a neighbouring H", "isotope": "17O", "quadrupole_coupling_size_MHz": 6.88, "highest_NQR_line_MHz": 2.06}, "O2": {"Vzz_1e21_V_per_m2": 3.81, "asymmetry": 0.41, "Vzz_axis": "towards a neighbouring Cr", "isotope": "17O", "quadrupole_coupling_size_MHz": 2.36, "highest_NQR_line_MHz": 0.686}, "O3": {"Vzz_1e21_V_per_m2": 4.14, "asymmetry": 0.27, "Vzz_axis": "towards a neighbouring Cr", "isotope": "17O", "quadrupole_coupling_size_MHz": 2.56, "highest_NQR_line_MHz": 0.758}, "O4": {"Vzz_1e21_V_per_m2": 3.6, "asymmetry": 0.35, "Vzz_axis": "towards a neighbouring Cr", "isotope": "17O", "quadrupole_coupling_size_MHz": 2.23, "highest_NQR_line_MHz": 0.654}, "O5": {"Vzz_1e21_V_per_m2": 4.04, "asymmetry": 0.27, "Vzz_axis": "towards a neighbouring Cr", "isotope": "17O", "quadrupole_coupling_size_MHz": 2.5, "highest_NQR_line_MHz": 0.74}, "O6": {"Vzz_1e21_V_per_m2": 3.59, "asymmetry": 0.3, "Vzz_axis": "towards a neighbouring Cr", "isotope": "17O", "quadrupole_coupling_size_MHz": 2.22, "highest_NQR_line_MHz": 0.655}, "O7": {"Vzz_1e21_V_per_m2": 3.26, "asymmetry": 0.4, "Vzz_axis": "towards a neighbouring Cr", "isotope": "17O", "quadrupole_coupling_size_MHz": 2.02, "highest_NQR_line_MHz": 0.587}, "O8": {"Vzz_1e21_V_per_m2": 3.96, "asymmetry": 0.15, "Vzz_axis": "towards a neighbouring Cr", "isotope": "17O", "quadrupole_coupling_size_MHz": 2.45, "highest_NQR_line_MHz": 0.732}, "O9": {"Vzz_1e21_V_per_m2": 10.9, "asymmetry": 0.19, "Vzz_axis": "towards a neighbouring H", "isotope": "17O", "quadrupole_coupling_size_MHz": 6.75, "highest_NQR_line_MHz": 2.01}, "O10": {"Vzz_1e21_V_per_m2": 3.58, "asymmetry": 0.07, "Vzz_axis": "towards a neighbouring Cr", "isotope": "17O", "quadrupole_coupling_size_MHz": 2.22, "highest_NQR_line_MHz": 0.665}, "H1": {"Vzz_1e21_V_per_m2": 4.22, "asymmetry": 0.0, "isotope": "2H", "quadrupole_coupling_size_MHz": 0.292, "highest_NQR_line_MHz": 0.219}, "H2": {"Vzz_1e21_V_per_m2": 4.14, "asymmetry": 0.02, "isotope": "2H", "quadrupole_coupling_size_MHz": 0.286, "highest_NQR_line_MHz": 0.216}}}, "structure": {"cell": {"a": 8.318, "b": 11.513, "c": 11.387, "beta": 132.95}, "sites": [["Eu", "4e", 0.2127, 0.0591, 0.3441], ["Eu", "4e", 0.2679, 0.5741, 0.1849], ["Cr", "4e", 0.1321, 0.1741, -0.0005], ["Cr", "4e", 0.4019, 0.6902, 0.5395], ["O", "4e", 0.0315, 0.5498, 0.9031], ["O", "4e", 0.0561, 0.5909, 0.6528], ["O", "4e", 0.0949, 0.1886, 0.439], ["O", "4e", 0.1277, 0.1706, 0.1406], ["O", "4e", 0.2148, 0.6197, 0.3679], ["O", "4e", 0.2977, 0.7418, 0.6096], ["O", "4e", 0.3715, 0.1283, 0.0772], ["O", "4e", 0.4002, 0.1015, 0.8255], ["O", "4e", 0.4805, 0.0092, 0.6266], ["O", "4e", 0.4969, 0.7003, 0.0115], ["H", "4e", 0.0404, 0.121, 0.6563], ["H", "4e", 0.4589, 0.5813, 0.8133]], "relaxed_in": "r²SCAN", "starting_structure": "a calculated one from the Materials Project"}, "ground_state": {"method": "r²SCAN", "program": "dft", "energy_above_hull_meV_per_atom": 0, "magnetic_order": "ferromagnetic", "kind_of_order_is_decided_in_this_method": false}, "notes_on_the_results": {"notes": ["In 10²¹ V/m², Vzz comes out as +12.4 (asymmetry 0.90) at Eu1 and +9.48 (asymmetry 0.40) at Eu2. That isn't given as a value, since the f shell isn't half full, and this calculation can't be relied on for which of its orbitals are filled.", "By Löwdin's projections, O1's p orbital along the axis of Vzz holds 1.49 electrons, and the two across it 1.75 each on average; O3's p orbital along the axis of Vzz holds 1.51 electrons, and the two across it 1.64 each on average; O9's p orbital along the axis of Vzz holds 1.49 electrons, and the two across it 1.75 each on average. These counts move charge from anions to cations, so they compare only between sites with like neighbours, and to about 0.03 electron. In our tests such counts followed large changes of a gradient, but not always those of about 10%.", "Where the asymmetry is near 1, Vzz's sign and axis say little.", "The remaining notes are on the crystal's structure and ground state.", "Its Eu has a moment of about 6 μB, which marks it as trivalent, or nearly so. The real trivalent ion has no moment in its ground state, since its orbital moment, which is left out here, cancels its spin. r²SCAN also puts its one empty majority-spin 4f level at or just above the Fermi level, which closes any real gap or makes it far too narrow.", "The magnetic order is undecided, since the lowest states are too close to rank with confidence."]}, "run_times": {"this_property": ["r²SCAN single point with electric field gradients (64 atoms, 60 k-points, spin-polarised): 17 min on 16 vCPUs (AMD EPYC).", "r²SCAN single point (64 atoms, 60 k-points, spin-polarised): 18 min on 16 vCPUs (AMD EPYC).", "Together these used 9.3 vCPU-hours."]}}